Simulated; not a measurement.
{"title": "The residual resistivity of CoSi2 (fluorite) with P on sites of Si, 5.8 for each 100 of all its sites, which is 9% of its Si sites", "composition, at.%": {"Co": 33.3, "Si": 60.9, "P": 5.8}, "the perfect crystal": "CoSi2 (fluorite), Fm-3m (225)", "series": ["The residual resistivity of CoSi2 (fluorite) with P on sites of Si", "The residual resistivity of CoSi2 (fluorite) with defects, about 6 for each 100 of all the crystal's sites", "The residual resistivity of silicides with P on sites of Si, about 6 for each 100 of all the crystal's sites"], "method": "The Kubo–Greenwood formula, summed by our own script on the levels and velocities of plane-wave PAW DFT in VASP 6.6.1, in r²SCAN, PBEsol and LDA, all on structures that PBEsol relaxed at 400 eV on 2×2×2 k-points. Each method has one self-consistent run on each cell, on 8 other inequivalent k-points, at 400 eV, with a Gaussian smearing of 0.1 eV and the PBE PAW datasets Si, P and Co. These cells have no spin, since PBEsol, begun with parallel moments, had kept none over 0.15 μB by the end of its relaxation, though its iterations can lose weak ones. A periodic cell conducts perfectly by itself, so each one's conductivity, as a mean over directions, was summed with an added scattering rate η of 0.1 to 0.5 eV (a Lorentzian's half width), and fitted to 1/(ρ + aη) + cη. The result is the cells' mean ρ, and the extrapolation is our own. The atoms are at rest, so it leaves out phonons, as well as grain boundaries, surfaces, spin–orbit coupling and localisation beyond the cell.", "structures found by": "Three supercells of different shapes each had 69 Co and 138 Si sites. In each, 12 random Si atoms were replaced by P. Each cell was shaken and relaxed on the learned potential PET-MAD, and PBEsol then relaxed its atoms and its cell. The disorder is frozen in, and wasn't annealed. We didn't calculate whether the crystal would hold so much, or would hold it in this form, so a real film may instead have other defects, clusters or a second phase.", "our tests": "We compared about 680 of our results with about 3 defects for each 100 sites, in PBEsol, with the dilute limit by another method and program, which they needn't match exactly. In hosts with ample carriers, about 530 defects with no spin gave a median of 0.99 times that limit, with four fifths between 0.78 and 1.22 times, and all between 0.3 and 2.5. Another 70 weak scatterers, whose limit is under 5 µΩ·cm, gave 0.8 to 2.3 times, and 34 that were run with spin 0.2 to 1.9. In semimetals and other hosts with few carriers, 46 gave 0.1 to 3.3 times. That leaves out the cases that we call unresolved and ten whose guests lay in another place, and no larger amount was compared. The functionals share these errors, so their spread is no bound on them.", "lab check": "This method narrowly passed its lab check on crystals. r²SCAN (or PBEsol, for three with moments) was off by a factor of 1.32 on average, where our limit for passing is 1.35, against the measured residual resistivities of 21 crystals with 2 to 26% of vacancies or solutes. It gave 0.6 to 1.3 times the measured value, but 3.5 times for one nitride whose perfect crystal is unstable. It put in the right order all ten pairs that differ only in amount, and whose measured values differ by over 20%. None had interstitials or exchanged atoms, and none was of NiAl, TiN, Ru, Mo, Rh or Ir.", "doubts": ["Some of these results are doubtful; see the notes after them."], "results": {"r²SCAN": {"the same for the perfect crystal, which should give zero, µΩ·cm": 0.3, "states at the Fermi level, per eV and atom": 0.27, "the perfect crystal's states there": 0.31}}, "the methods' range, as % of their mean": 7, "the resistivity over the number of defects for each 100 of all the sites, µΩ·cm": {"r²SCAN": 0.71}, "each element's rough share of the states at the Fermi level within the atoms' spheres, in r²SCAN, %": {"Co": 78, "Si": 20, "P": 2}, "the first cell": {"vectors, Å": [[5.304, -7.981, 7.979], [-10.581, -7.96, -2.655], [7.917, -7.948, -10.58]], "atoms, Å": [["Si", 1.33, -14.58, -9.26], ["Si", 3.96, -11.94, -6.59], ["Si", 3.97, -11.94, -9.22], ["Si", 6.62, -9.31, -6.62], ["Si", 6.59, -9.31, -9.29], ["Si", -1.34, -14.61, -9.25], ["Si", 1.32, -17.24, -6.6], ["Si", 3.96, -14.61, -3.96], ["Si", 3.97, -14.61, -6.58], ["Si", 6.63, -11.97, -3.95], ["Si", 6.63, -11.96, -6.6], ["Si", -1.33, -17.25, -6.59], ["Si", -1.32, -17.25, -9.27], ["Si", 1.3, -14.59, -6.61], ["Si", 3.97, -17.26, -3.94], ["Si", 6.58, -14.62, -1.26], ["Si", 6.62, -14.62, -3.95], ["Si", 9.25, -11.95, -1.26], ["Si", 9.26, -11.96, -3.93], ["Si", 1.31, -17.26, -3.94], ["Si", 6.6, -17.27, -1.25], ["Si", 3.97, -6.63, -6.62], ["Si", 9.26, -14.62, -1.26], ["Si", 1.33, -19.9, -3.95], ["Si", 3.96, -17.23, -1.32], ["Si", 1.35, -9.28, -6.6], ["Si", -1.32, -14.61, -6.61], ["Si", 1.29, -11.92, -3.98], ["Si", 1.31, -11.93, -6.61], ["Si", 3.97, -9.3, -3.96], ["Si", 3.99, -9.29, -6.6], ["Si", -3.97, -14.6, -6.62], ["Si", -3.96, -14.63, -9.26], ["Si", -1.34, -11.98, -6.59], ["Si", 1.32, -14.6, -3.95], ["Si", 3.97, -11.94, -1.32], ["Si", 3.97, -11.96, -3.95], ["Si", 6.61, -9.28, -1.3], ["Si", 6.61, -9.3, -3.94], ["Si", -1.33, -14.6, -3.94], ["Si", 1.33, -17.24, -1.28], ["Si", 3.99, -14.55, 1.39], ["Si", 3.98, -14.61, -1.3], ["Si", 6.61, -11.93, 1.34], ["Si", 6.61, -11.96, -1.3], ["Si", -1.34, -17.28, -1.3], ["Si", -1.31, -17.27, -3.93], ["Si", 1.3, -14.61, -1.29], ["Si", 6.61, -14.61, 1.39], ["Si", -6.59, -11.97, -6.63], ["Si", 9.22, -11.96, 1.38], ["Si", -3.96, -9.31, -6.63], ["Si", -3.96, -11.95, -6.59], ["Si", -1.34, -9.28, -3.93], ["Si", 1.31, -6.66, -3.97], ["Si", -1.33, -11.95, -3.96], ["Si", 1.29, -9.3, -1.34], ["Si", 1.31, -9.29, -3.97], ["Si", 3.93, -6.64, -1.31], ["Si", 3.98, -6.63, -3.97], ["Si", -3.99, -11.95, -3.96], ["Si", -1.31, -14.61, -1.28], ["Si", 1.36, -11.99, 1.32], ["Si", 1.33, -11.95, -1.3], ["Si", 3.99, -9.27, 1.34], ["Si", 3.96, -9.3, -1.31], ["Si", -3.94, -14.56, -1.29], ["Si", -3.97, -14.61, -3.94], ["Si", -1.31, -11.92, -1.31], ["Si", 1.34, -14.63, 1.32], ["Si", 3.92, -11.92, 3.98], ["Si", 3.98, -11.93, 1.35], ["Si", 6.57, -9.25, 3.99], ["Si", 6.62, -9.3, 1.37], ["Si", -1.29, -14.6, 1.38], ["Si", -6.64, -9.31, -3.93], ["Si", -3.96, -9.34, -3.98], ["Si", -1.36, -6.59, -1.34], ["Si", -1.32, -6.61, -3.97], ["Si", 1.31, -3.96, -1.34], ["Si", -3.95, -11.96, -1.29], ["Si", -1.34, -9.23, 1.35], ["Si", -1.32, -9.3, -1.29], ["Si", 1.3, -6.62, 1.29], ["Si", 1.32, -6.63, -1.33], ["Si", -6.6, -11.95, -1.3], ["Si", -6.62, -11.95, -3.96], ["Si", -3.97, -9.29, -1.31], ["Si", 1.32, -9.29, 4.04], ["Si", 3.98, -6.6, 3.97], ["Si", 3.94, -6.64, 1.33], ["Si", -3.99, -11.93, 1.34], ["Si", -1.34, -14.62, 4.0], ["Si", 3.96, -9.28, 6.62], ["Si", 3.96, -9.27, 3.98], ["Si", -3.97, -14.62, 3.97], ["Si", -3.93, -14.6, 1.35], ["Si", -1.33, -11.98, 4.04], ["Si", -9.27, -9.3, -3.98], ["Si", -6.6, -6.63, -1.34], ["Si", -6.61, -9.28, -1.33], ["Si", 3.95, -14.58, -9.24], ["Si", -3.97, -6.66, -1.31], ["Si", 6.55, -11.92, -9.27], ["Si", -1.33, -3.98, -1.37], ["Si", -9.26, -9.24, -1.33], ["Si", -3.94, -9.31, 1.34], ["Si", 6.58, -14.61, -6.6], ["Si", -1.3, -6.63, 1.34], ["Si", 9.24, -11.9, -6.56], ["Si", 1.3, -17.23, -9.25], ["Si", -3.95, -11.96, 3.97], ["Si", 6.61, -17.29, -3.93], ["Si", -1.27, -9.33, 4.0], ["Si", 9.24, -14.59, -3.88], ["Si", 1.31, -19.9, -6.6], ["Si", -6.62, -11.95, 1.32], ["Si", 3.98, -17.26, -6.62], ["Si", 6.58, -19.93, -3.92], ["Si", 3.96, -9.28, -9.26], ["Si", 9.25, -17.21, -3.93], ["Si", 11.92, -14.57, -1.25], ["Si", 11.89, -14.58, -3.94], ["Si", 3.94, -19.9, -3.96], ["Si", -1.37, -14.56, -11.88], ["Si", 1.35, -11.93, -9.25], ["P", 1.29, -19.89, -1.27], ["P", -1.27, -11.93, -9.24], ["P", -1.36, -9.3, -6.62], ["P", 1.33, -3.96, -3.96], ["P", -1.32, -17.28, 1.37], ["P", -3.97, -6.7, -4.0], ["P", -1.26, -11.97, 1.38], ["P", 1.32, -9.28, 1.34], ["P", -3.98, -4.0, -1.29], ["P", 1.33, -11.88, 3.92], ["P", 1.31, -4.0, 1.32], ["P", 1.34, -6.63, 3.97], ["Co", -0.01, -15.89, -10.59], ["Co", 2.66, -13.24, -10.6], ["Co", 5.23, -10.63, -10.65], ["Co", -0.01, -18.56, -7.92], ["Co", 2.65, -15.92, -7.93], ["Co", 5.29, -13.27, -7.91], ["Co", 7.95, -10.64, -7.98], ["Co", 2.64, -18.57, -5.29], ["Co", 5.31, -15.96, -5.27], ["Co", 7.97, -13.32, -5.3], ["Co", 5.27, -18.62, -2.58], ["Co", 7.91, -15.94, -2.59], ["Co", 10.58, -13.27, -2.58], ["Co", -2.65, -13.16, -10.48], ["Co", -2.65, -15.94, -7.94], ["Co", -0.02, -13.24, -7.96], ["Co", 2.65, -10.6, -7.92], ["Co", 5.3, -7.97, -7.94], ["Co", -0.01, -15.93, -5.27], ["Co", 2.63, -13.27, -5.28], ["Co", 5.31, -10.63, -5.27], ["Co", 0.02, -18.61, -2.57], ["Co", 2.64, -15.93, -2.63], ["Co", 5.3, -13.29, -2.63], ["Co", 7.94, -10.63, -2.61], ["Co", 5.24, -15.97, 0.1], ["Co", 7.92, -13.29, 0.05], ["Co", -5.25, -13.24, -7.98], ["Co", -2.62, -10.65, -7.98], ["Co", -2.66, -13.28, -5.27], ["Co", -0.06, -10.57, -5.33], ["Co", 2.66, -7.95, -5.28], ["Co", -2.64, -15.93, -2.6], ["Co", 0.0, -13.26, -2.62], ["Co", 2.62, -10.62, -2.64], ["Co", 5.28, -7.96, -2.63], ["Co", -0.03, -15.99, 0.07], ["Co", 2.66, -13.29, 0.02], ["Co", 5.29, -10.61, 0.02], ["Co", 5.33, -13.22, 2.74], ["Co", 7.93, -10.63, 2.76], ["Co", -5.33, -10.59, -5.32], ["Co", -2.64, -7.97, -5.31], ["Co", -5.3, -13.28, -2.63], ["Co", -2.65, -10.62, -2.63], ["Co", -0.03, -7.94, -2.63], ["Co", 2.61, -5.28, -2.68], ["Co", -2.57, -13.23, 0.09], ["Co", 0.01, -10.62, 0.1], ["Co", 2.59, -8.0, 0.03], ["Co", -2.61, -15.98, 2.66], ["Co", 0.07, -13.28, 2.72], ["Co", 2.59, -10.58, 2.63], ["Co", 5.29, -7.93, 2.66], ["Co", 5.3, -10.64, 5.27], ["Co", -7.98, -10.65, -2.6], ["Co", -5.26, -7.95, -2.7], ["Co", -2.79, -5.26, -2.73], ["Co", -5.29, -10.61, 0.01], ["Co", -2.64, -7.94, 0.01], ["Co", 0.0, -5.26, 0.0], ["Co", -5.29, -13.28, 2.65], ["Co", -2.57, -10.67, 2.64], ["Co", 0.08, -7.97, 2.67], ["Co", 2.57, -5.3, 2.65], ["Co", -2.66, -13.3, 5.32], ["Co", 0.08, -10.71, 5.35], ["Co", 2.62, -7.91, 5.28], ["Co", 13.21, -15.91, -2.61]]}, "notes_on_the_results": {"doubts": ["In r²SCAN, PBEsol and LDA a higher range of η moves the value by over 20%.", "The perfect crystal should give zero, but gives 0.39 µΩ·cm in PBEsol, as the fit can take low transitions between a crystal's own bands for scattering. This value may be too high by about as much."]}, "run_times": ["relaxations with the learned potential PET-MAD, and not DFT, 4 runs (207 atoms): 36 to 48 s each on 4 vCPUs (AMD EPYC).", "PBEsol test for moments, in VASP, 4 runs (207 atoms): 1,817 to 2,095 s each on 32 vCPUs (AMD EPYC).", "PBEsol relaxation, in VASP, 4 runs (207 atoms): 724 to 1,588 s each on 32 vCPUs (AMD EPYC).", "r²SCAN single point with optical matrix elements, in VASP, 6 runs (207 atoms): 1,661 to 2,750 s each on 32 vCPUs (AMD EPYC, Intel Xeon).", "PBEsol single point with optical matrix elements, in VASP, 6 runs (207 atoms): 1,045 to 2,449 s each on 32 vCPUs (AMD EPYC, Intel Xeon).", "LDA single point with optical matrix elements, in VASP, 6 runs (207 atoms): 1,240 to 2,648 s each on 32 vCPUs (AMD EPYC, Intel Xeon)."]}